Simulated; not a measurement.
{"series": "A free film of hexagonal (P-3m1) La2O3 with (01-11) faces, 6 layers of cations thick, in a 2×1 cell, at its crystal's own lattice, with n × (H2O taken up) on each face of the cell", "what_changes": "the number n", "about": "These values are gathered from the members' own records, and the series may have further members that aren't given here. A pair of members is compared in the methods that have both. The methods disagree on it if two put it in opposite orders, each by more than any stated margin, and it's otherwise too close to tell if one is within that margin. Signs are counted likewise. A percentage is null where the mean size is within the margin. Agreement between methods doesn't show that they're right.", "quantities": [{"quantity": "the mean surface energy of its two faces, against free H2O at 0 K, in J/m²", "methods_and_checks": ["Single points, in VASP unless another code is named, on r²SCAN+rVV10 structures that the learned potential PET-MAD searched, at 0 K with static nuclei. One-shot HSE06 is HSE06's energy and levels on r²SCAN+rVV10's orbitals, without self-consistency. r²SCAN+rVV10's adsorption energies of water, with no vibrations, against 10 heats measured on oxides' powders: 39% off on average (our mark is 25%), and 10 are too large in size; the changes between them are 59% off (mark 50%), and 26 of 33 go the right way. This missed our marks. r²SCAN+rVV10's adsorption energies of water and ammonia, with no vibrations, against 6 from thermal desorption off single faces of TiO2 and MgO: 24% off on average (our mark is 25%), and 5 are too large in size; the changes between them are 40% off (mark 50%), and 6 of 6 go the right way. This met our marks. r²SCAN+rVV10's surface energies with water, against 7 measured on powders: 62% off on average (our mark is 25%), and 0 are too large in size; the changes between them are 92% off (mark 50%), and 13 of 17 go the right way. This missed our marks. A search with twice the effort, from another seed, found a lower form, by over 0.02 J/m², in 3 of 34 films with an ending or moved ions that keep their phase. The largest gain was 0.09 J/m², or 8% of their mean surface energy. The records give the forms so found, but a film with no such start may have missed as much."], "members": [{"member": "n = 1", "r²SCAN+rVV10": 0.43, "r²SCAN": 0.278, "PBEsol": 0.259, "LDA": 0.296, "one-shot HSE06": 0.211}, {"member": "n = 3", "r²SCAN+rVV10": -0.325, "r²SCAN": -0.4, "PBEsol": -0.357, "LDA": -0.502, "one-shot HSE06": -0.361}, {"member": "n = 5", "r²SCAN+rVV10": -0.798, "r²SCAN": -0.793, "PBEsol": -0.81, "LDA": -1.206, "one-shot HSE06": -0.655}, {"member": "n = 8", "note": "Some of its molecules are on no cation, and its levels depend on how those are turned, so they aren't compared.", "r²SCAN+rVV10": -1.577, "r²SCAN": -1.45, "PBEsol": -1.381, "LDA": -2.061, "one-shot HSE06": -1.155}], "agreement": {"margin": 0.02, "all methods": {"on_each_member's_sign": {"agree": 4, "disagree": 0}, "on_each_pair's_order": {"agree": 6, "disagree": 0}}, "r²SCAN against r²SCAN+rVV10": {"on_each_member's_sign": {"agree": 4, "disagree": 0}, "on_each_pair's_order": {"agree": 6, "disagree": 0}, "mean_difference": -0.0237, "mean_absolute_difference_as_percent_of_the_mean_size": 11.5, "mean_absolute_difference_in_changes_between_members_as_percent_of_their_mean_size": 14.1}, "PBEsol against r²SCAN+rVV10": {"on_each_member's_sign": {"agree": 4, "disagree": 0}, "on_each_pair's_order": {"agree": 6, "disagree": 0}, "mean_difference": -0.00475, "mean_absolute_difference_as_percent_of_the_mean_size": 13.1, "mean_absolute_difference_in_changes_between_members_as_percent_of_their_mean_size": 17.3}, "LDA against r²SCAN+rVV10": {"on_each_member's_sign": {"agree": 4, "disagree": 0}, "on_each_pair's_order": {"agree": 6, "disagree": 0}, "mean_difference": -0.301, "mean_absolute_difference_as_percent_of_the_mean_size": 38.4, "mean_absolute_difference_in_changes_between_members_as_percent_of_their_mean_size": 19.7}, "one-shot HSE06 against r²SCAN+rVV10": {"on_each_member's_sign": {"agree": 4, "disagree": 0}, "on_each_pair's_order": {"agree": 6, "disagree": 0}, "mean_difference": 0.0775, "mean_absolute_difference_as_percent_of_the_mean_size": 26.2, "mean_absolute_difference_in_changes_between_members_as_percent_of_their_mean_size": 32.4}}}, {"quantity": "the film's energy over the compound's usual crystal, against free H2O at 0 K, in meV per cation", "methods_and_checks": ["Single points, in VASP unless another code is named, on r²SCAN+rVV10 structures that the learned potential PET-MAD searched, at 0 K with static nuclei. One-shot HSE06 is HSE06's energy and levels on r²SCAN+rVV10's orbitals, without self-consistency. r²SCAN+rVV10's adsorption energies of water, with no vibrations, against 10 heats measured on oxides' powders: 39% off on average (our mark is 25%), and 10 are too large in size; the changes between them are 59% off (mark 50%), and 26 of 33 go the right way. This missed our marks. r²SCAN+rVV10's adsorption energies of water and ammonia, with no vibrations, against 6 from thermal desorption off single faces of TiO2 and MgO: 24% off on average (our mark is 25%), and 5 are too large in size; the changes between them are 40% off (mark 50%), and 6 of 6 go the right way. This met our marks. r²SCAN+rVV10's surface energies with water, against 7 measured on powders: 62% off on average (our mark is 25%), and 0 are too large in size; the changes between them are 92% off (mark 50%), and 13 of 17 go the right way. This missed our marks. A search with twice the effort, from another seed, found a lower form, by over 0.02 J/m², in 3 of 34 films with an ending or moved ions that keep their phase. The largest gain was 0.09 J/m², or 8% of their mean surface energy. The records give the forms so found, but a film with no such start may have missed as much."], "members": [{"member": "n = 1", "r²SCAN+rVV10": 122.3, "r²SCAN": 79.2, "PBEsol": 73.8, "LDA": 84.1, "one-shot HSE06": 60.1}, {"member": "n = 3", "r²SCAN+rVV10": -92.6, "r²SCAN": -113.8, "PBEsol": -101.7, "LDA": -143.0, "one-shot HSE06": -102.6}, {"member": "n = 5", "r²SCAN+rVV10": -227.1, "r²SCAN": -225.7, "PBEsol": -230.6, "LDA": -343.3, "one-shot HSE06": -186.4}, {"member": "n = 8", "note": "Some of its molecules are on no cation, and its levels depend on how those are turned, so they aren't compared.", "r²SCAN+rVV10": -448.7, "r²SCAN": -412.7, "PBEsol": -393.1, "LDA": -586.6, "one-shot HSE06": -328.7}], "agreement": {"margin": 3.0, "all methods": {"on_each_member's_sign": {"agree": 4, "disagree": 0}, "on_each_pair's_order": {"agree": 6, "disagree": 0}}, "r²SCAN against r²SCAN+rVV10": {"on_each_member's_sign": {"agree": 4, "disagree": 0}, "on_each_pair's_order": {"agree": 6, "disagree": 0}, "mean_difference": -6.72, "mean_absolute_difference_as_percent_of_the_mean_size": 11.4, "mean_absolute_difference_in_changes_between_members_as_percent_of_their_mean_size": 14.1}, "PBEsol against r²SCAN+rVV10": {"on_each_member's_sign": {"agree": 4, "disagree": 0}, "on_each_pair's_order": {"agree": 6, "disagree": 0}, "mean_difference": -1.38, "mean_absolute_difference_as_percent_of_the_mean_size": 13.1, "mean_absolute_difference_in_changes_between_members_as_percent_of_their_mean_size": 17.2}, "LDA against r²SCAN+rVV10": {"on_each_member's_sign": {"agree": 4, "disagree": 0}, "on_each_pair's_order": {"agree": 6, "disagree": 0}, "mean_difference": -85.7, "mean_absolute_difference_as_percent_of_the_mean_size": 38.5, "mean_absolute_difference_in_changes_between_members_as_percent_of_their_mean_size": 19.8}, "one-shot HSE06 against r²SCAN+rVV10": {"on_each_member's_sign": {"agree": 4, "disagree": 0}, "on_each_pair's_order": {"agree": 6, "disagree": 0}, "mean_difference": 22.1, "mean_absolute_difference_as_percent_of_the_mean_size": 26.1, "mean_absolute_difference_in_changes_between_members_as_percent_of_their_mean_size": 32.3}}}, {"quantity": "the film's gap, in eV", "methods_and_checks": ["Single points, in VASP unless another code is named, on r²SCAN+rVV10 structures that the learned potential PET-MAD searched, at 0 K with static nuclei. One-shot HSE06 is HSE06's energy and levels on r²SCAN+rVV10's orbitals, without self-consistency. The crystals' ionisation energies in HSE06, one-shot or self-consistent, against 9 from photoemission on oxides and GaN: 7% off on average (our mark is 10%), and 3 are too large in size; the changes between them are 71% off (mark 50%), and 24 of 27 go the right way. This missed our marks. A search with twice the effort, from another seed, found a lower form, by over 0.02 J/m², in 3 of 34 films with an ending or moved ions that keep their phase. The largest gain was 0.09 J/m², or 8% of their mean surface energy. The records give the forms so found, but a film with no such start may have missed as much. With hydrogen on the faces, the levels depend on which of several nearly tied arrangements is lowest. In 33 of our first 94 watered films with several forms, those within 0.1 eV of each other differed by over 0.5 eV in the vacuum's step, and by up to 1.9 eV, or 30% of an ionisation energy. One-shot gaps are wider than self-consistent ones by 10% in TiO2, 32% in CeO2, and within 5% of them in our other compounds that had both."], "members": [{"member": "n = 1", "r²SCAN+rVV10": 4.16, "one-shot HSE06": 5.12}, {"member": "n = 3", "r²SCAN+rVV10": 4.24, "one-shot HSE06": 5.44}, {"member": "n = 5", "r²SCAN+rVV10": 4.18, "one-shot HSE06": 5.43}, {"member": "n = 8", "note": "Some of its molecules are on no cation, and its levels depend on how those are turned, so they aren't compared."}], "agreement": {"margin": 0.05, "one-shot HSE06 against r²SCAN+rVV10": {"on_each_member's_sign": {"agree": 3, "disagree": 0}, "on_each_pair's_order": {"agree": 1, "disagree": 0, "too_close_to_tell": 2}, "mean_difference": 1.14, "mean_absolute_difference_as_percent_of_the_mean_size": 27.1, "mean_absolute_difference_in_changes_between_members_as_percent_of_their_mean_size": 362.5}}}, {"quantity": "the crystal's ionisation energy through the film's faces, as their mean, in eV", "methods_and_checks": ["Single points, in VASP unless another code is named, on r²SCAN+rVV10 structures that the learned potential PET-MAD searched, at 0 K with static nuclei. One-shot HSE06 is HSE06's energy and levels on r²SCAN+rVV10's orbitals, without self-consistency. The crystals' ionisation energies in HSE06, one-shot or self-consistent, against 9 from photoemission on oxides and GaN: 7% off on average (our mark is 10%), and 3 are too large in size; the changes between them are 71% off (mark 50%), and 24 of 27 go the right way. This missed our marks. A search with twice the effort, from another seed, found a lower form, by over 0.02 J/m², in 3 of 34 films with an ending or moved ions that keep their phase. The largest gain was 0.09 J/m², or 8% of their mean surface energy. The records give the forms so found, but a film with no such start may have missed as much. With hydrogen on the faces, the levels depend on which of several nearly tied arrangements is lowest. In 33 of our first 94 watered films with several forms, those within 0.1 eV of each other differed by over 0.5 eV in the vacuum's step, and by up to 1.9 eV, or 30% of an ionisation energy. One-shot gaps are wider than self-consistent ones by 10% in TiO2, 32% in CeO2, and within 5% of them in our other compounds that had both."], "members": [{"member": "n = 1", "r²SCAN+rVV10": 5.34, "one-shot HSE06": 6.06}, {"member": "n = 3", "r²SCAN+rVV10": 5.51, "one-shot HSE06": 6.23}, {"member": "n = 5", "r²SCAN+rVV10": 5.88, "one-shot HSE06": 6.6}, {"member": "n = 8", "note": "Some of its molecules are on no cation, and its levels depend on how those are turned, so they aren't compared."}], "agreement": {"margin": 0.05, "one-shot HSE06 against r²SCAN+rVV10": {"on_each_member's_sign": {"agree": 3, "disagree": 0}, "on_each_pair's_order": {"agree": 3, "disagree": 0}, "mean_difference": 0.72, "mean_absolute_difference_as_percent_of_the_mean_size": 12.9, "mean_absolute_difference_in_changes_between_members_as_percent_of_their_mean_size": 0.0}}}, {"quantity": "the energy of the change from the bare film, against free H2O at 0 K, in eV for each (H2O taken up)", "methods_and_checks": ["Single points, in VASP unless another code is named, on r²SCAN+rVV10 structures that the learned potential PET-MAD searched, at 0 K with static nuclei. One-shot HSE06 is HSE06's energy and levels on r²SCAN+rVV10's orbitals, without self-consistency. r²SCAN+rVV10's adsorption energies of water, with no vibrations, against 10 heats measured on oxides' powders: 39% off on average (our mark is 25%), and 10 are too large in size; the changes between them are 59% off (mark 50%), and 26 of 33 go the right way. This missed our marks. r²SCAN+rVV10's adsorption energies of water and ammonia, with no vibrations, against 6 from thermal desorption off single faces of TiO2 and MgO: 24% off on average (our mark is 25%), and 5 are too large in size; the changes between them are 40% off (mark 50%), and 6 of 6 go the right way. This met our marks. r²SCAN+rVV10's surface energies with water, against 7 measured on powders: 62% off on average (our mark is 25%), and 0 are too large in size; the changes between them are 92% off (mark 50%), and 13 of 17 go the right way. This missed our marks. A search with twice the effort, from another seed, found a lower form, by over 0.02 J/m², in 3 of 34 films with an ending or moved ions that keep their phase. The largest gain was 0.09 J/m², or 8% of their mean surface energy. The records give the forms so found, but a film with no such start may have missed as much."], "members": [{"member": "n = 1", "r²SCAN+rVV10": -1.716, "r²SCAN": -1.616, "PBEsol": -1.575, "LDA": -1.912, "one-shot HSE06": -1.579}, {"member": "n = 3", "r²SCAN+rVV10": -1.432, "r²SCAN": -1.311, "PBEsol": -1.227, "LDA": -1.546, "one-shot HSE06": -1.177}, {"member": "n = 5", "r²SCAN+rVV10": -1.182, "r²SCAN": -1.055, "PBEsol": -1.045, "LDA": -1.408, "one-shot HSE06": -0.907}, {"member": "n = 8", "note": "Some of its molecules are on no cation, and its levels depend on how those are turned, so they aren't compared.", "r²SCAN+rVV10": -1.071, "r²SCAN": -0.94, "PBEsol": -0.897, "LDA": -1.245, "one-shot HSE06": -0.781}], "agreement": {"margin": 0.03, "all methods": {"on_each_member's_sign": {"agree": 4, "disagree": 0}, "on_each_pair's_order": {"agree": 6, "disagree": 0}}, "r²SCAN against r²SCAN+rVV10": {"on_each_member's_sign": {"agree": 4, "disagree": 0}, "on_each_pair's_order": {"agree": 6, "disagree": 0}, "mean_difference": 0.12, "mean_absolute_difference_as_percent_of_the_mean_size": 8.9, "mean_absolute_difference_in_changes_between_members_as_percent_of_their_mean_size": 4.5}, "PBEsol against r²SCAN+rVV10": {"on_each_member's_sign": {"agree": 4, "disagree": 0}, "on_each_pair's_order": {"agree": 6, "disagree": 0}, "mean_difference": 0.164, "mean_absolute_difference_as_percent_of_the_mean_size": 12.2, "mean_absolute_difference_in_changes_between_members_as_percent_of_their_mean_size": 10.8}, "LDA against r²SCAN+rVV10": {"on_each_member's_sign": {"agree": 4, "disagree": 0}, "on_each_pair's_order": {"agree": 6, "disagree": 0}, "mean_difference": -0.178, "mean_absolute_difference_as_percent_of_the_mean_size": 13.1, "mean_absolute_difference_in_changes_between_members_as_percent_of_their_mean_size": 16.4}, "one-shot HSE06 against r²SCAN+rVV10": {"on_each_member's_sign": {"agree": 4, "disagree": 0}, "on_each_pair's_order": {"agree": 6, "disagree": 0}, "mean_difference": 0.239, "mean_absolute_difference_as_percent_of_the_mean_size": 17.7, "mean_absolute_difference_in_changes_between_members_as_percent_of_their_mean_size": 21.9}}}, {"quantity": "the mean surface stress, in N/m", "methods_and_checks": ["Single points, in VASP unless another code is named, on r²SCAN+rVV10 structures that the learned potential PET-MAD searched, at 0 K with static nuclei. One-shot HSE06 is HSE06's energy and levels on r²SCAN+rVV10's orbitals, without self-consistency. It hasn't been checked against measurements. A search with twice the effort, from another seed, found a lower form, by over 0.02 J/m², in 3 of 34 films with an ending or moved ions that keep their phase. The largest gain was 0.09 J/m², or 8% of their mean surface energy. The records give the forms so found, but a film with no such start may have missed as much."], "members": [{"member": "n = 1", "r²SCAN+rVV10": 0.19}, {"member": "n = 3", "r²SCAN+rVV10": 0.95}, {"member": "n = 5", "r²SCAN+rVV10": 0.02}, {"member": "n = 8", "note": "Some of its molecules are on no cation, and its levels depend on how those are turned, so they aren't compared.", "r²SCAN+rVV10": -1.98}]}]}